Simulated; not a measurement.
{"formula": "Nb3S4", "space_group": "P6_3/m", "property": "surface energy and work function", "of": {"face": "(1 1 -2 0)", "terminations": ["S, with Nb at 1.08 Å beneath it as cut", "S, with Nb at 0.15 Å and NbS at 0.84 Å beneath it as cut"]}, "method": {"name": "r²SCAN on a slab", "program": "dft", "known_error": "In our r²SCAN tests, work functions were 0.2 eV too low on average and up to 0.7 (37 faces of 16 crystals), and five elements' mean surface energies within 21% of measurement; compounds' are untested."}, "notes": ["The surface stress is rough: in our test on one face of a metal, it went from 0.8 to 1.9 N/m with the mesh and the thickness.", "The cut isn't flat, but goes round some atoms.", "The cut breaks 14.1 Nb–S (2.60 to 2.64 Å) bonds per nm², for the two new faces together.", "The slab's two sides differ, so its energy and stress are their means, and any pair of numbers is in the order of the terminations.", "The slab is bare and stoichiometric. A learned potential (PET-OMat) chose its cut and starting positions, from which r²SCAN relaxed it, with its middle held. A reconstruction may have been missed, and no other thickness was tried."], "values": {"mean_surface_energy_J_per_m2": 0.92, "work_function_eV": [5.08, 3.72], "mean_tensile_surface_stress_averaged_over_directions_N_per_m": 0.7, "outer_atoms_move_out_from_slab_middle_A": [{"S": -0.04}, {"S": 0.1}]}, "structure": {"cell": {"a": 9.648, "c": 3.385}, "sites": [["Nb", "6h", 0.4852, 0.1117, 0.25], ["S", "2c", "1/3", "2/3", 0.25], ["S", "6h", 0.3461, 0.2882, 0.25]], "relaxed_in": "r²SCAN", "starting_structure": "a calculated one from the Materials Project", "slab": {"atoms": 42, "thickness_A": 14.5, "surface_cell": {"a": 3.39, "b": 16.71, "gamma": 90.0}}}, "ground_state": {"method": "r²SCAN", "program": "dft", "energy_above_hull_meV_per_atom": 0, "magnetic_order": "none"}, "notes_on_the_results": {"notes": ["Another cut of this face gives 0.92 J/m²."]}, "run_times": {"this_property": ["The learned potential PET-OMat, first guess at the structure, which DFT may not use (14 atoms): 8 s on 4 vCPUs (AMD EPYC).", "The learned potential PET-OMat, screening and relaxations of candidate slabs, 3 runs (at most 112 atoms): from 2.5 min (1 face) to 7.2 min (11 faces) on 16 vCPUs (AMD EPYC), summing to 14 min.", "r²SCAN relaxation in a fixed cell (28 atoms, 44 k-points, cell with vacuum, 7 steps): 19 s on one H100 GPU.", "r²SCAN relaxation in a fixed cell, 3 runs (cell with vacuum): from 3.9 min (42 atoms, 33 k-points, 6 steps) to 12 min (56 atoms, 22 k-points, 6 steps) on 16 vCPUs (AMD EPYC), summing to 20 min.", "r²SCAN single point, 2 runs: 57 s (14 atoms, 768 k-points) and 4.5 min (28 atoms, 96 k-points, cell with vacuum) on 4 vCPUs (Intel Xeon 6975P-C).", "r²SCAN single point, 5 runs: from 8 s (14 atoms, 1,008 k-points) to 5.4 min (56 atoms, 48 k-points, cell with vacuum) on 16 vCPUs, summing to 12 min.", "Together these used 13 vCPU-hours and 19 s of an H100.", "These runs were for 4 cuts of its faces together."]}}